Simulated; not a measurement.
{"formula": "NiAuS2", "space_group": "P6_3/mmc", "property": "plasma frequency and Fermi velocity", "method": {"name": "r²SCAN", "program": "The DFT code and BoltzTraP2 26.3.1", "known_error": "In our tests on 28 metals, its plasma frequencies missed the measured ones by 13% in the median and were mostly too high, most of all in the magnets Fe and FeSn, at 1.7 and 2.6 times the measured."}, "notes": ["BoltzTraP2 interpolated the bands from 1320 irreducible k-points. The sums over the Fermi surface are at 300 K, without spin–orbit coupling. The plasma frequency is Drude's, unscreened. All electrons are taken to have one mean free path λ, which isn't calculated. Correlations that make electrons heavier are left out.", "These are the figures of the magnetic order that is given, and can change much with that order.", "The remaining notes are on the crystal's structure and ground state.", "Without a U, r²SCAN can turn an insulating sulfide or selenide with moments into a metal, as r²SCAN did GaV₄S₈ in our tests, though most such metals had no gap in HSE06 either.", "r²SCAN can give a metal moments that are too large, or that the real one lacks, and can choose the wrong order."], "caution": "The crystal's structure or ground state is in some doubt; see the notes after the results.", "values": {"plasma_frequency_eV": 2.41, "rms_fermi_velocity_1e5_m_per_s": 3.11, "resistivity_times_mean_free_path_1e-16_ohm_m2": 31.4, "lowest_plasma_frequency_eV": 0.8, "highest_plasma_frequency_eV": 2.89, "resistivity_times_mean_free_path_along_best_axis_1e-16_ohm_m2": 21.9, "resistivity_times_mean_free_path_along_worst_axis_1e-16_ohm_m2": 236}, "structure": {"cell": {"a": 3.407, "c": 13.977}, "sites": [["Ni", "2a", 0, 0, 0], ["Au", "2c", "1/3", "2/3", 0.25], ["S", "4f", "1/3", "2/3", 0.0856]], "relaxed_in": "r²SCAN", "starting_structure": "a calculated one from the Alexandria database"}, "ground_state": {"method": "r²SCAN", "program": "dft", "energy_above_hull_meV_per_atom": 0, "magnetic_order": "antiferromagnetic"}, "notes_on_the_results": {"notes": ["The plasma frequency is 2.89 eV in the ab plane and 0.80 along c, with a root mean square of 2.41. On their own k-mesh, these sums have 0.40 states per eV and atom at the Fermi level.", "The resistivity times λ is 21.9 × 10⁻¹⁶ Ω m² in the ab plane and 236 along c, with a harmonic mean of 31.4.", "The remaining notes are on the crystal's structure and ground state.", "The Ni ions lie on a symmetry axis and, by a rough count from the net moment, may have their d level partly filled, and no run started from a Jahn–Teller distortion that alternates from ion to ion. So r²SCAN could have missed a gap that needs such a distortion, or an order of the orbitals or charges."]}, "run_times": {"this_property": ["r²SCAN single point with band energies, 8 runs (8 atoms, 900 k-points, spin-polarised): from 15 s (bands at 88 k-points) to 40 s (bands at 320 k-points) on 16 vCPUs (Intel Xeon), summing to 3.8 min.", "BoltzTraP2, band interpolation and Boltzmann transport, 4 runs (8 atoms, 8 bands): from 5 s (88 irreducible k-points) to 14 s (1,320 irreducible k-points) on 4 vCPUs (AMD EPYC), summing to 30 s.", "Together these used 62 vCPU-minutes."]}}